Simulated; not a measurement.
{"formula": "Y6CO2N3", "space_group": "C2/m", "property": "Bader charges", "method": {"name": "r²SCAN, with Bader's analysis of the density", "program": "our DFT code", "known_error": "In our tests on over 100 crystals, our DFT code's and VASP's mean charges of an element differed by 0.01 e in the median, and by about 0.3 e at most, in perchlorates, where our DFT code's match a calculation with all the electrons."}, "notes": ["A Bader charge is not an oxidation state: in a salt it's usually smaller, and in an alloy it also counts how the atoms share the space.", "Our own script averages the atoms' charges, and gives any maximum of the density on a bond between two like atoms of a non-metal or metalloid to those atoms.", "Electrons between the atoms, as in an electride, count as an atom's unless the density has a maximum there."], "values": {"mean_charges_e": {"Y": 1.9, "C": -2.31, "O": -1.54, "N": -2.0}, "mean_basin_volumes_Å3": {"Y": 13.4, "C": 18.8, "O": 14.4, "N": 16.1}}, "structure": {"cell": {"a": 5.995, "b": 10.382, "c": 6.004, "beta": 109.45}, "sites": [["Y", "4i", 0.2445, 0, 0.746], ["Y", "8j", 0.2497, 0.1645, 0.256], ["C", "2a", 0, 0, 0], ["O", "4g", 0, 0.3338, 0], ["N", "2d", 0, 0.5, 0.5], ["N", "4h", 0, 0.1663, 0.5]], "relaxed_in": "r²SCAN", "starting_structure": "a calculated one from the Alexandria database"}, "ground_state": {"method": "r²SCAN", "program": "our DFT code", "energy_above_hull_meV_per_atom": 0, "magnetic_order": "none"}, "run_times": {"this_property": ["Our DFT code, r²SCAN single point with Bader charges (12 atoms, 525 k-points): 15 s on 16 vCPUs (AMD EPYC)."]}}